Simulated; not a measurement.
{"fragment": "PH2", "formula": "PH2", "face": "RuAl(110)", "about": "Part of a network of reactions for the thermal atomic layer deposition of RuAl on itself. The slab was cut from the crystal at rev-vdW-DF2's lattice (a = 2.993 Å), and is 6.3 Å thick, with its lowest 50% of atoms held and Al and Ru outermost. In rev-vdW-DF2 its surface energy is 42% above that of the lowest face that was tried, (100), at chemical potentials midway between those of the film's equilibria with its two neighbouring solids. In rev-vdW-DF2's tests of this slab with Cl, CO and an adatom, a finer k-mesh than the energies' moved an energy of adsorption by up to 0.007 eV (0.4%), a wider cell (where the site was the same) by 0.01 eV (0.6%), and more held layers by 0.05 eV (2.7%), where the percentages are of those energies' mean size. The clean slab has no moment in rev-vdW-DF2, but r²SCAN+rVV10 has a magnetic state that is 1 meV an atom lower, which isn't used.", "method": "Plane-wave PAW DFT. rev-vdW-DF2 made the structures and vibrations, from starts that learned potentials proposed, and r²SCAN+rVV10, optB88-vdW and RPBE are single points on those structures. optB88-vdW is close kin to rev-vdW-DF2, so their agreement shows little, and RPBE has no dispersion, so it binds large fragments too weakly. A star marks what is adsorbed. Each fragment is alone in its cell on a clean face, where a film that grows is crowded and rough. Energies are electronic, with no zero-point energy unless they say so. The slab is Al32Ru32, with its lowest 32 atoms held, in a cell of 1.01 nm² by 22.5 Å, with a dipole correction. Its k-mesh is 2×2 shifted for structures and 3×3 for energies, which are extrapolated from a Gaussian smearing of 0.2 eV. Each energy had a search for lower electronic states. rev-vdW-DF2's also tested for a magnet, and the other methods have spin only where it found one. Free molecules and solids were relaxed in rev-vdW-DF2 too, in cells and meshes of their own, and each method has one cutoff for them and the slab. Atoms count as bonded within 1.22 times the sum of their covalent radii plus 0.1 Å, and hollows of different stacking aren't told apart. Wavenumbers are with the slab held still, so by the reduced mass the stretch of a bond to one of its atoms is too low, by up to about half where that atom is much the lighter.", "search": "The learned potential PET-MAD relaxed 32 starts, which were made by docking it at random sites. It then tried 16 changes to the lowest. Another learned potential relaxed 96 more starts. DFT relaxed 2 of the proposed structures.", "known_errors": ["Against 9 binding energies of H, O and small molecules on Ru, Rh and Ir, derived from measurements, the mean absolute error was 0.33 eV (29% of the mean size) in rev-vdW-DF2, 0.49 (43%) in r²SCAN+rVV10, 0.33 (29%) in optB88-vdW and 0.29 (25%) in RPBE. In rev-vdW-DF2, all of them were too strong. RPBE's error is mostly that of NH₃ and two alkanes, which it binds too weakly or not at all. In rev-vdW-DF2, 7 differences between them of over 0.2 eV (0.61 on average) were 25% off, and 100% had the right sign. So rev-vdW-DF2 missed our pass mark (0.2 eV and 25%, with differences under 50% off and 85% right in sign). Trends between faces are barely tested. No measured case had a halogen, a precursor or a large ligand, or was on Mo or a compound.", "A random 75 early fragments were searched again, about three times as hard and from another seed. In rev-vdW-DF2 that found a state over 0.1 eV lower (3% of a mean formation energy) in 6 of them, by at most 0.8 eV. The larger ones among them had had about 50 to 65 starts on PET-MAD, where later ones have 112."], "first_starts_that_became_something_else_on_PET-MAD": {"PH* + H*": 12, "2 H* + P*": 3}, "formation_energy_eV": {"reaction": "PH3(g) → PH2* + 0.5 H2(g)", "rev-vdW-DF2": -2.08, "r²SCAN+rVV10": -2.32, "optB88-vdW": -1.99, "RPBE": -1.59, "range": "0.73 eV, 37% of their mean size (0.33 eV without RPBE)", "signs": "agree"}, "in_rev-vdW-DF2": {"bonded": "P to 2 Al and 2 Ru", "bonds_to_the_slab_Å": {"P1–Ru(s)": [2.32, 2.32], "P1–Al(s)": [2.85, 2.85]}, "own_bonds_Å": {"P1–H2": 1.43, "P1–H3": 1.43}, "bader_charge_e": -0.16, "bader_charges_e": {"P1": 0.75, "H2": -0.46, "H3": -0.46}, "work_function_eV": {"clean": 4.91, "with_it": 4.76}, "d_band_centre_of_the_bonded_atoms_when_clean_eV": -0.83, "largest_move_of_a_slab_atom_Å": 0.14, "wavenumbers_cm-1": "117 242 314 504 515 518 1108 2265 2269", "poses_and_their_eV_above_it_on_the_structures_mesh": [["P to 2 Al and 2 Ru", 0.0], ["P to 2 Al and 2 Ru", 0.74]], "structure_Å": "P1 0.00 0.00 1.84; H2 -0.87 0.62 2.78; H3 0.87 -0.62 2.78; Al(s) -1.74 1.23 -0.06; Al(s) 1.74 -1.23 -0.06; Ru(s) 0.89 1.26 0.10; Ru(s) -0.89 -1.26 0.10"}, "run_times": ["a search for a fragment's poses with the learned potential PET-MAD (67 atoms): 93 s on 16 vCPUs (AMD EPYC).", "relaxations with a learned potential, and not DFT (67 atoms): 17 s on one shared H100.", "rev-vdW-DF2 relaxation of a slab, 3 runs (64 to 67 atoms): 22 to 35 s each on 16 vCPUs (AMD EPYC).", "rev-vdW-DF2 single point on a slab, with a search for lower electronic states, 3 runs (64 to 67 atoms): 40 to 566 s each on 16 vCPUs (AMD EPYC, Intel Xeon).", "r²SCAN+rVV10 single point on a slab, with a search for lower electronic states, 2 runs (64 to 67 atoms): 60 to 79 s each on 16 vCPUs (AMD EPYC).", "optB88-vdW single point on a slab, with a search for lower electronic states, 2 runs (64 to 67 atoms): 43 to 61 s each on 16 vCPUs (AMD EPYC, Intel Xeon).", "RPBE single point on a slab, with a search for lower electronic states, 2 runs (64 to 67 atoms): 22 to 32 s each on 16 vCPUs (AMD EPYC, Intel Xeon).", "rev-vdW-DF2 force constants of an adsorbate by finite differences in the DFT code (67 atoms): 366 s on 16 vCPUs (Intel Xeon)."]}